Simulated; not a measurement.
{"material": "Pt₂Te₃ on AlN(0001)", "family": "contacts to nitride semiconductors", "design": {"semiconductor": "AlN", "face": "(0001)", "contact": "Pt2Te3"}, "name": "Pt₂Te₃ on AlN(0001)", "semiconductor": "AlN", "semiconductor_face": "(0001)", "contact": "Pt2Te3", "contact_structure": "relaxed from COD 8104023", "contact_space_group": "R-3m", "spin": "none, so any magnetic order is left out", "terminating_element": null, "segregated_element": null, "method": "Periodic cells of alternating semiconductor and contact, each with two interfaces and its own orientation of the contact, which takes the strain. The learned potential PET-MAD chose each cell's endings and arrangement. Our DFT code then relaxed all but the semiconductor's middle in r²SCAN (PAW, 480 eV). A barrier joins r²SCAN's Fermi level to the bulk's HSE06 band edges through the electrostatic potential in that middle, with spin–orbit coupling in the valence edge. It is the named face's, and the interface energy is the mean of that face's and the opposite one's. The interface energy is against the bulk semiconductor and the strained contact, whose strain energy is the learned potential's, at the chemical potentials given, which are in the middle of any range that is left free, and against the pure element for any added atoms. That with no reservoir has each cell at the potentials that favour it least, of those that the two crystals allow. A relaxation has settled once its forces are under 0.12 eV/Å and the next step promises under 0.03 eV, or once they are under 0.35 eV/Å and two steps have gained under 0.03 eV.", "check_against_measurements": {"summary": "This method failed its comparison with measurements on such contacts. Against published electron barriers of 13 contacts on GaN and AlN, it was 1.16 eV off (root mean square), though studies of n-type and p-type layers differ by more than that among themselves. Within one study, the difference between two contacts was 1.00 eV off, which is worse than the 0.42 eV of predicting none. AlGaN₂, BN, most compounds and interface energies are unchecked. That comparison came before the search was made to favour stoichiometric faces, and a rerun of most of its cases was still worse than predicting none. The calculated gaps of GaN and AlN are 3.15 and 5.61 eV, against a measured 3.43 (Liu et al., MRS Proceedings) and 6.02 (Physical Review B 82, 075208, 2010). So these values are this method's, and aren't known to be a real contact's.", "properties": {}}, "notes": ["with one cell, the barrier is that of the arrangement found, and another search could give a different one", "on this polar face the barrier is rough, as the potential's slope in the semiconductor's middle is followed in a straight line to the face", "every interface is clean and at 0 K; the search lets the outer 3 to 4 Å of each crystal mix, which for a reactive metal can take up most or all of the contact, as that may be only 11 Å thick", "the search is short and can miss the lowest arrangement, and the barriers have no image lowering or band bending", "the k-mesh is shifted to leave out the zone's centre, so states at a band's very edge aren't sampled; a negative barrier means that the Fermi level lies in the band, and its size is rough", "VASP supplied the band edges' small steps from the k-mesh to the true extrema, and the spin–orbit shift", "in choosing the cells, any more or less N than a stoichiometric face has was priced at whichever end of the semiconductor's range of chemical potentials favours it least", "the search could add or remove outer atoms, so the element that meets the contact needn't be the one that usually ends this face"], "electron_barrier_eV": 1.32, "hole_barrier_eV": 4.29, "hse06_band_gap_eV": 5.61, "interface_energy_J_per_m2": 2.03, "interface_energy_with_no_reservoir_J_per_m2": 2.07, "values_are": "means over the cells", "cells_without_a_result": 0, "barrier_standard_error_eV": 0.27, "barrier_standard_error_is": "from the 0.27 eV by which such a contact's cells usually scatter", "chemical_potentials_against_the_elements_eV": {"Al": -1.63, "N": -1.63, "Pt": -0.53, "Te": -0.35}, "cells": [{"contact_face": "(0001)", "contact_strains_percent": [2.2, 2.2], "area_angstrom2": 58.5, "formula": "Al63N63Pt22Te34", "electron_barrier_eV": 1.32, "hole_barrier_eV": 4.29, "interface_energy_J_per_m2": 2.03, "rough_electron_barrier_at_the_opposite_face_eV": 3.62, "k_mesh": [4, 4, 1], "largest_force_eV_per_angstrom": 0.061, "relaxation_settled": true, "thickest_mixed_layer_angstrom": 0.0, "contact_atoms": 56, "contact_atoms_over_3.6_angstrom_from_the_semiconductors": 43, "structure_from_the_learned_potential": {"lattice_angstrom": [[-1.553, 8.069, 0.0], [-6.212, -5.38, 0.0], [3.457, 1.572, 48.83]], "species": ["Pt", "Te", "Te", "Pt", "Te", "Te", "Te", "Te", "Pt", "Pt", "N", "N", "N", "N", "N", "N", "N", "Al", "Al", "Al", "Al", "Al", "Al", "Al", "N", "N", "N", "N", "N", "N", "N", "Al", "Al", "Al", "Al", "Al", "Al", "Al", "N", "N", "N", "N", "N", "N", "N", "Al", "Al", "Al", "Al", "Al", "Al", "Al", "N", "N", "N", "N", "N", "N", "N", "Al", "Al", "Al", "Al", "Al", "Al", "Al", "N", "N", "N", "N", "N", "N", "N", "Al", "Al", "Al", "Al", "Al", "Al", "Al", "N", "N", "N", "N", "N", "N", "N", "Al", "Al", "Al", "Al", "Al", "Al", "Al", "N", "N", "N", "N", "N", "N", "N", "Al", "Al", "Al", "Al", "Al", "Al", "Al", "N", "N", "N", "N", "N", "N", "N", "Al", "Al", "Al", "Al", "Al", "Al", "Al", "N", "N", "N", "N", "N", "N", "N", "Al", "Al", "Al", "Al", "Al", "Al", "Al", "Pt", "Pt", "Te", "Te", "Te", "Te", "Te", "Te", "Te", "Te", "Pt", "Pt", "Pt", "Pt", "Te", "Te", "Te", "Te", "Te", "Te", "Te", "Te", "Pt", "Pt", "Pt", "Pt", "Te", "Te", "Te", "Te", "Te", "Te", "Te", "Te", "Pt", "Pt", "Pt", "Pt", "Pt", "Pt", "Pt", "Pt", "Te", "Te", "Te", "Te"], "cartesian_positions_angstrom": [[-3.16, 0.704, -15.171], [-5.729, 0.194, -14.9], [-6.996, -3.676, -14.716], [-6.192, -0.231, -12.3], [-2.73, 5.063, -12.386], [-5.312, 2.218, -12.579], [-2.596, 0.284, -12.575], [-4.747, -2.469, -12.311], [-1.53, 2.743, -12.293], [0.047, 0.581, -12.367], [-3.083, 5.353, -10.302], [-4.715, 2.653, -10.304], [-3.082, 0.006, -10.207], [-4.642, -2.666, -10.235], [-6.22, -0.027, -10.149], [-1.579, 2.705, -10.157], [-7.752, 2.701, -10.228], [-4.652, 4.43, -9.713], [-3.134, 1.796, -9.695], [-1.536, -0.88, -9.695], [-6.24, -3.598, -9.664], [-4.639, -0.846, -9.643], [-1.528, 4.466, -9.603], [-6.239, 1.774, -9.654], [-4.655, 4.481, -7.819], [-3.118, 1.8, -7.78], [-1.546, -0.911, -7.793], [-4.655, -0.903, -7.756], [-6.208, -3.584, -7.772], [-1.562, 4.485, -7.732], [-6.214, 1.792, -7.759], [-0.0, -0.004, -7.173], [-4.656, -2.693, -7.171], [-1.56, 2.683, -7.168], [-3.101, 0.002, -7.186], [-3.113, 5.381, -7.161], [-4.663, 2.688, -7.172], [-6.209, 0.0, -7.159], [-4.656, -2.694, -5.28], [-6.211, -0.0, -5.269], [-3.102, -0.001, -5.284], [-4.66, 2.694, -5.276], [-0.003, -0.002, -5.278], [-1.554, 2.687, -5.274], [-3.113, 5.378, -5.273], [-6.212, -3.589, -4.679], [-1.553, 4.482, -4.68], [-4.656, -0.897, -4.682], [-6.213, 1.793, -4.679], [-1.555, -0.896, -4.677], [-3.107, 1.79, -4.681], [-4.661, 4.481, -4.672], [-6.212, -3.586, -2.781], [-1.553, 4.483, -2.781], [-4.659, -0.897, -2.781], [-6.212, 1.793, -2.781], [-1.553, -0.897, -2.781], [-3.106, 1.793, -2.781], [-4.659, 4.483, -2.781], [-4.659, -2.69, -2.193], [-6.212, 0.0, -2.193], [-3.106, 0.0, -2.193], [-4.659, 2.69, -2.193], [0.0, 0.0, -2.193], [-1.553, 2.69, -2.193], [-3.106, 5.38, -2.193], [-4.659, -2.69, -0.294], [-6.212, 0.0, -0.294], [-3.106, 0.0, -0.294], [-4.659, 2.69, -0.294], [0.0, 0.0, -0.294], [-1.553, 2.69, -0.294], [-3.106, 5.38, -0.294], [-6.212, -3.586, 0.294], [-1.553, 4.483, 0.294], [-4.659, -0.897, 0.294], [-6.212, 1.793, 0.294], [-1.553, -0.897, 0.294], [-3.106, 1.793, 0.294], [-4.659, 4.483, 0.294], [-6.212, -3.586, 2.193], [-1.553, 4.483, 2.193], [-4.659, -0.897, 2.193], [-6.212, 1.793, 2.193], [-1.553, -0.897, 2.193], [-3.106, 1.793, 2.193], [-4.659, 4.483, 2.193], [-4.659, -2.69, 2.781], [-6.212, 0.0, 2.781], [-3.106, 0.0, 2.781], [-4.659, 2.69, 2.781], [0.0, 0.0, 2.781], [-1.553, 2.69, 2.781], [-3.106, 5.38, 2.781], [-4.656, -2.691, 4.684], [-6.216, -0.002, 4.686], [-3.105, 0.005, 4.715], [-4.652, 2.689, 4.713], [-0.001, -0.001, 4.683], [-1.558, 2.689, 4.711], [-3.106, 5.381, 4.685], [-6.204, -3.591, 5.248], [-1.559, 4.492, 5.258], [-4.669, -0.902, 5.25], [-6.219, 1.789, 5.247], [-1.543, -0.902, 5.256], [-3.104, 1.794, 5.279], [-4.655, 4.494, 5.258], [-6.228, 1.788, 7.152], [-6.192, -3.592, 7.155], [-4.677, -0.905, 7.162], [-1.563, 4.503, 7.176], [-1.533, -0.909, 7.175], [-4.653, 4.501, 7.179], [-3.101, 1.79, 7.286], [-3.104, -0.07, 7.686], [-4.718, 2.714, 7.69], [-1.488, 2.723, 7.697], [-6.218, 0.008, 7.741], [-4.66, -2.69, 7.746], [-6.205, -5.371, 7.75], [-3.108, 5.385, 7.78], [-4.69, 2.667, 9.623], [-3.098, -0.032, 9.627], [-1.533, 2.707, 9.632], [-6.226, -0.018, 9.655], [-6.182, -5.341, 9.661], [-4.65, -2.681, 9.663], [-3.141, 5.402, 9.753], [-3.101, 1.786, 9.675], [-4.661, -0.893, 10.219], [-4.704, 4.436, 10.252], [-1.522, -0.831, 10.267], [-1.573, 4.487, 10.267], [-6.233, 1.766, 10.3], [-6.205, -3.551, 10.315], [-6.618, 1.214, 12.698], [-6.103, -2.967, 12.732], [-5.439, 3.644, 12.814], [-1.109, -0.012, 12.859], [-4.684, -0.663, 12.873], [-1.795, 4.27, 12.897], [-3.639, 3.834, 16.321], [-6.74, 1.152, 16.279], [-2.863, -0.194, 16.326], [-5.975, -2.89, 16.274], [-0.536, 0.252, 17.644], [-3.642, -2.439, 17.656], [-1.312, 4.285, 17.642], [-4.417, 1.597, 17.665], [-2.858, 6.079, 18.982], [-5.977, 3.391, 18.995], [-2.08, 2.047, 18.987], [-5.197, -0.649, 18.992], [-3.63, 3.844, 21.791], [-6.738, 1.154, 21.793], [-2.853, -0.19, 21.79], [-5.961, -2.881, 21.794], [-4.408, 1.603, 23.127], [-1.303, 4.293, 23.13], [-3.632, -2.431, 23.127], [-0.527, 0.258, 23.13], [-2.857, 6.086, 24.474], [-5.96, 3.395, 24.473], [-2.081, 2.051, 24.475], [-5.184, -0.638, 24.473], [-3.618, 3.847, 27.28], [-6.721, 1.164, 27.262], [-2.843, -0.182, 27.282], [-5.937, -2.868, 27.292], [-4.404, 1.607, 28.439], [-1.289, 4.31, 28.435], [-3.606, -2.423, 28.455], [-0.509, 0.262, 28.436], [-2.819, 6.091, 29.885], [-5.941, 3.385, 29.883], [-2.082, 2.069, 29.854], [-5.182, -0.619, 29.89], [-3.622, 3.861, 31.034], [-6.719, 1.166, 31.05], [-2.84, -0.178, 30.994], [-5.958, -2.888, 31.04]]}, "structure_relaxed_in_r2scan": {"lattice_angstrom": [[-1.553, 8.069, 0.0], [-6.212, -5.38, 0.0], [3.41, 1.398, 48.684]], "species": ["Pt", "Te", "Te", "Pt", "Te", "Te", "Te", "Te", "Pt", "Pt", "N", "N", "N", "N", "N", "N", "N", "Al", "Al", "Al", "Al", "Al", "Al", "Al", "N", "N", "N", "N", "N", "N", "N", "Al", "Al", "Al", "Al", "Al", "Al", "Al", "N", "N", "N", "N", "N", "N", "N", "Al", "Al", "Al", "Al", "Al", "Al", "Al", "N", "N", "N", "N", "N", "N", "N", "Al", "Al", "Al", "Al", "Al", "Al", "Al", "N", "N", "N", "N", "N", "N", "N", "Al", "Al", "Al", "Al", "Al", "Al", "Al", "N", "N", "N", "N", "N", "N", "N", "Al", "Al", "Al", "Al", "Al", "Al", "Al", "N", "N", "N", "N", "N", "N", "N", "Al", "Al", "Al", "Al", "Al", "Al", "Al", "N", "N", "N", "N", "N", "N", "N", "Al", "Al", "Al", "Al", "Al", "Al", "Al", "N", "N", "N", "N", "N", "N", "N", "Al", "Al", "Al", "Al", "Al", "Al", "Al", "Pt", "Pt", "Te", "Te", "Te", "Te", "Te", "Te", "Te", "Te", "Pt", "Pt", "Pt", "Pt", "Te", "Te", "Te", "Te", "Te", "Te", "Te", "Te", "Pt", "Pt", "Pt", "Pt", "Te", "Te", "Te", "Te", "Te", "Te", "Te", "Te", "Pt", "Pt", "Pt", "Pt", "Pt", "Pt", "Pt", "Pt", "Te", "Te", "Te", "Te"], "cartesian_positions_angstrom": [[-3.157, 0.696, -15.201], [-5.74, 0.264, -14.911], [-7.034, -3.648, -14.72], [-6.176, -0.269, -12.296], [-2.745, 5.039, -12.372], [-5.384, 2.161, -12.762], [-2.637, 0.273, -12.65], [-4.79, -2.498, -12.256], [-1.58, 2.726, -12.303], [0.03, 0.574, -12.41], [-3.072, 5.35, -10.291], [-4.695, 2.675, -10.216], [-3.093, 0.003, -10.107], [-4.652, -2.661, -10.199], [-6.217, -0.022, -10.14], [-1.577, 2.698, -10.146], [-7.757, 2.712, -10.234], [-4.646, 4.427, -9.692], [-3.144, 1.794, -9.676], [-1.539, -0.87, -9.699], [-6.251, -3.605, -9.644], [-4.637, -0.835, -9.612], [-1.523, 4.462, -9.604], [-6.223, 1.796, -9.682], [-4.657, 4.498, -7.782], [-3.11, 1.804, -7.735], [-1.532, -0.919, -7.77], [-4.668, -0.904, -7.718], [-6.207, -3.585, -7.743], [-1.563, 4.485, -7.718], [-6.219, 1.79, -7.747], [0.003, -0.008, -7.174], [-4.657, -2.69, -7.16], [-1.561, 2.685, -7.164], [-3.094, -0.0, -7.206], [-3.11, 5.381, -7.157], [-4.664, 2.691, -7.19], [-6.215, 0.006, -7.159], [-4.657, -2.696, -5.259], [-6.213, 0.001, -5.255], [-3.101, -0.002, -5.277], [-4.662, 2.694, -5.271], [-0.003, -0.0, -5.265], [-1.55, 2.689, -5.259], [-3.11, 5.378, -5.257], [-6.213, -3.589, -4.686], [-1.553, 4.482, -4.686], [-4.654, -0.895, -4.694], [-6.212, 1.796, -4.689], [-1.556, -0.894, -4.688], [-3.108, 1.791, -4.698], [-4.66, 4.479, -4.682], [-6.212, -3.586, -2.781], [-1.553, 4.483, -2.781], [-4.659, -0.897, -2.781], [-6.212, 1.793, -2.781], [-1.553, -0.897, -2.781], [-3.106, 1.793, -2.781], [-4.659, 4.483, -2.781], [-4.659, -2.69, -2.193], [-6.212, 0.0, -2.193], [-3.106, 0.0, -2.193], [-4.659, 2.69, -2.193], [0.0, 0.0, -2.193], [-1.553, 2.69, -2.193], [-3.106, 5.38, -2.193], [-4.659, -2.69, -0.294], [-6.212, 0.0, -0.294], [-3.106, 0.0, -0.294], [-4.659, 2.69, -0.294], [0.0, 0.0, -0.294], [-1.553, 2.69, -0.294], [-3.106, 5.38, -0.294], [-6.212, -3.586, 0.294], [-1.553, 4.483, 0.294], [-4.659, -0.897, 0.294], [-6.212, 1.793, 0.294], [-1.553, -0.897, 0.294], [-3.106, 1.793, 0.294], [-4.659, 4.483, 0.294], [-6.212, -3.586, 2.193], [-1.553, 4.483, 2.193], [-4.659, -0.897, 2.193], [-6.212, 1.793, 2.193], [-1.553, -0.897, 2.193], [-3.106, 1.793, 2.193], [-4.659, 4.483, 2.193], [-4.659, -2.69, 2.781], [-6.212, 0.0, 2.781], [-3.106, 0.0, 2.781], [-4.659, 2.69, 2.781], [0.0, 0.0, 2.781], [-1.553, 2.69, 2.781], [-3.106, 5.38, 2.781], [-4.654, -2.69, 4.684], [-6.214, -0.002, 4.684], [-3.102, 0.002, 4.7], [-4.653, 2.69, 4.699], [0.001, 0.0, 4.682], [-1.554, 2.692, 4.698], [-3.106, 5.382, 4.685], [-6.204, -3.588, 5.258], [-1.557, 4.491, 5.268], [-4.663, -0.899, 5.26], [-6.215, 1.791, 5.259], [-1.544, -0.9, 5.268], [-3.102, 1.794, 5.278], [-4.654, 4.489, 5.269], [-6.218, 1.791, 7.156], [-6.196, -3.584, 7.155], [-4.666, -0.9, 7.162], [-1.563, 4.497, 7.177], [-1.536, -0.904, 7.178], [-4.652, 4.491, 7.18], [-3.098, 1.791, 7.221], [-3.101, -0.04, 7.719], [-4.691, 2.698, 7.725], [-1.51, 2.709, 7.725], [-6.216, 0.006, 7.758], [-4.657, -2.688, 7.765], [-6.199, -5.368, 7.768], [-3.109, 5.386, 7.802], [-4.675, 2.66, 9.641], [-3.098, -0.017, 9.638], [-1.53, 2.7, 9.637], [-6.223, -0.014, 9.65], [-6.18, -5.344, 9.658], [-4.646, -2.682, 9.659], [-3.132, 5.404, 9.747], [-3.091, 1.791, 9.865], [-4.665, -0.895, 10.248], [-4.696, 4.442, 10.286], [-1.517, -0.832, 10.293], [-1.562, 4.485, 10.296], [-6.237, 1.765, 10.338], [-6.191, -3.556, 10.348], [-6.619, 1.234, 12.699], [-6.148, -3.002, 12.734], [-5.463, 3.664, 12.792], [-1.153, -0.047, 12.859], [-4.683, -0.689, 12.878], [-1.835, 4.253, 12.898], [-3.638, 3.919, 16.399], [-6.735, 1.236, 16.362], [-2.866, -0.102, 16.403], [-5.974, -2.81, 16.359], [-0.533, 0.331, 17.723], [-3.642, -2.358, 17.73], [-1.309, 4.366, 17.719], [-4.417, 1.68, 17.745], [-2.861, 6.159, 19.048], [-5.973, 3.475, 19.066], [-2.081, 2.128, 19.053], [-5.195, -0.567, 19.062], [-3.644, 3.864, 21.753], [-6.755, 1.174, 21.751], [-2.867, -0.17, 21.751], [-5.978, -2.863, 21.756], [-4.42, 1.625, 23.068], [-1.316, 4.313, 23.072], [-3.645, -2.41, 23.068], [-0.54, 0.28, 23.074], [-2.871, 6.109, 24.431], [-5.969, 3.418, 24.428], [-2.096, 2.077, 24.432], [-5.194, -0.614, 24.425], [-3.682, 3.747, 27.088], [-6.788, 1.065, 27.099], [-2.904, -0.286, 27.091], [-6.001, -2.968, 27.126], [-4.457, 1.517, 28.271], [-1.348, 4.221, 28.268], [-3.664, -2.515, 28.285], [-0.57, 0.179, 28.269], [-2.878, 6.017, 29.704], [-6.003, 3.304, 29.716], [-2.127, 1.983, 29.689], [-5.233, -0.704, 29.714], [-3.669, 3.784, 30.834], [-6.78, 1.081, 30.897], [-2.888, -0.266, 30.808], [-6.013, -2.967, 30.869]]}}], "run_times": ["structure search with the learned potential PET-MAD (182 atoms): 1,048 s on 16 vCPUs (AMD EPYC).", "r²SCAN relaxation in our DFT code (182 atoms): 361 s on 16 vCPUs (AMD EPYC).", "r²SCAN single point in our DFT code (182 atoms): 697 s on 16 vCPUs (AMD EPYC)."]}